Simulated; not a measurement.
{"formula": "SrTiO3", "space_group": "Pm-3m", "property": "relaxed structure and ground state", "method": {"name": "optB86b-vdW", "program": "VASP 6.6.1", "in_general": "The crystal is relaxed with density functional theory in VASP, a plane-wave PAW code, using optB86b-vdW, a nonlocal van der Waals functional, with spin. DFT starts from a learned potential's guess (PET-MAD or PET-OMat) where that lies near the starting structure, and from the starting structure too where the guess goes far. A few collinear magnetic orders are tried wherever a moment survives, and the relaxation keeps the starting symmetry unless such an order lowers it. All this is at 0 K, for perfectly ordered crystals, without zero-point energy, spin–orbit coupling or a Hubbard U. VASP gives the energies, forces and stresses, and our own optimiser moves the atoms and the cell, with the stress corrected for the finite cutoff."}, "structure": {"cell": {"a": 3.91}, "sites": [["Sr", "1a", 0, 0, 0], ["Ti", "1b", 0.5, 0.5, 0.5], ["O", "3c", 0, 0.5, 0.5]], "relaxed_in": "optB86b-vdW", "starting_structure": "a measured one from the Crystallography Open Database", "before_relaxation": {"space_group": "Pm-3m", "cell": {"a": 3.905}, "sites": [["Sr", "1a", 0, 0, 0], ["Ti", "1b", 0.5, 0.5, 0.5], ["O", "3c", 0, 0.5, 0.5]]}}, "values": {"volume_Å3_per_atom": 11.96, "density_g_per_cm3": 5.1, "formation_energy_eV_per_atom": -3.392, "band_gap_eV": 1.86, "least_direct_gap_eV": 2.21, "magnetic_order": "none"}, "measured": ["Measured at an unlisted temperature: a = 3.905 Å (Longo et al., Physical Chemistry Chemical Physics, 2010; COD 7212245). The relaxed volume is 0.4% larger."], "notes_on_the_results": {"notes": ["Relaxed SrTiO₃: space group Pm-3m, 5 atoms in the primitive cell, 11.96 Å³ per atom, 5.10 g/cm³", "Neighbours: Sr has 12 O at 2.77 Å [SrO₁₂ cuboctahedron]. Ti has 6 O at 1.96 Å [TiO₆ octahedron]. O has 2 Ti at 1.96 Å (180° apart) and 4 Sr at 2.77 Å. The shortest Sr–Ti distance is 3.39 Å, Sr–Sr 3.91 Å and Ti–Ti 3.91 Å.", "Formation energy: −3.392 eV per atom, from fcc Sr (space group Fm-3m), ω-Ti (space group P6/mmm; optB86b-vdW puts this form 11 meV per atom lower than hcp Ti) and O₂ molecules.", "Magnetism: no moments survive from a start with parallel spins.", "Band gap (optB86b-vdW): 1.86 eV, indirect, from R to Γ. The least direct gap is 2.21 eV, at Γ."]}, "run_times": {"this_calculation": ["VASP, optB86b-vdW single point, 2 runs (5 atoms): 19 s (5×5×5 k-mesh, spin-polarised, light settings) and 38 s (500 k-points) on 16 vCPUs (AMD EPYC).", "The learned potential PET-OMat, finite-difference Hessian to precondition DFT's relaxation (5 atoms): 10 s on 4 vCPUs (Intel Xeon).", "VASP, optB86b-vdW relaxation (5 atoms, 5×5×5 k-mesh, 3 steps): 28 s on 16 vCPUs (Intel Xeon).", "VASP, optB86b-vdW single point with band energies (5 atoms, 128 k-points, bands at 49 k-points): 25 s on 16 vCPUs (AMD EPYC).", "Together these used 30 vCPU-minutes."]}}